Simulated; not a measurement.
{"material": "Pm-3m CoGa(110) on P6₃/mmc Mg(0001)", "family": "joints between two conductors", "design": {"substrate": "Mg", "film": "CoGa", "fit": 1}, "method": "One abrupt interface between two stoichiometric slabs in vacuum, at 0 K, with the film strained to the substrate. Indices are on the axes of each space group's standard setting. Each crystal was relaxed beforehand in r²SCAN+rVV10 in VASP. The learned potential PET-MAD ranked its faces and endings, and with D3 chose the arrangement, and but for magnetic metals and some other magnets set the film's thinning and inner displacements and each slab's far face, which DFT holds as they are. r²SCAN+rVV10 in our DFT code (PAW, 480 eV, dipole correction) relaxed up to 6 Å on each side of the interface, and the same atoms of each slab alone, for up to three pairs of endings. The values are those of the pair with the highest work of separation less the cost of its two cuts, which is the potential's less what the bare slabs gain in DFT.", "check_against_measurements": {"summary": "The works were compared with published values for 30 pairs. The 6 pairs of solid elements, whose values rest on estimated surface energies, were 0.27 J/m² off (root mean square), but the 24 of a metal on a carbide, nitride or boride, mostly measured as liquid drops and then raised by 28% (the median by which the solid metals' calculated surface energies exceed their liquids' measured surface tensions), were 1.3 J/m² too high on average, and their differences hardly beat predicting none (1.15 against 1.26 J/m²). The work functions of 41 faces, nearly all of elements, were 0.31 eV off, and 0.11 eV too low on average. Works between other compounds, and the distance, are unchecked. About a fifth of the library was added after this comparison: most of its magnets, ordered alloys and semimetals, every crystal of over 24 atoms, and those with Pr, Nd or a noble gas.", "properties": {"work of separation": {"bar": "missed, with an error in a change of 1.18 J/m², against a bar of 0.45 and 1.44 for predicting no change", "least_change_taken_as_resolved": "1.45 J/m²"}, "contact potential": {"bar": "missed, with an error in a change of 0.41 eV, against a bar of 0.30 and 0.82 for predicting no change", "least_change_taken_as_resolved": "0.45 eV"}}}, "warnings": ["CoGa is taken to have no magnetic order, and so has no spin here, whether or not r²SCAN would give it a moment.", "Nothing tests how far the two crystals would react in time, or whether this interface could be grown. Other faces, endings or oxygen contents can give very different values."], "substrate": {"formula": "Mg", "space_group": "P6_3/mmc", "lattice_lengths_A": [3.142, 3.142, 5.236], "face": "(0001)", "cells_in_the_ending": 1, "outer_planes_before_relaxing": "Mg, Mg at 2.6 Å", "bare_work_function_eV": 3.85}, "film": {"formula": "CoGa", "space_group": "Pm-3m", "lattice_lengths_A": [2.836, 2.836, 2.836], "face": "(110)", "cells_in_the_ending": 1, "outer_planes_before_relaxing": "CoGa, CoGa at 2.0 Å", "on_the_relaxed_bare_face": "each element's outermost atom lies at a depth of 0.0 Å for Ga and 0.4 Å for Co", "note": "The lattice lengths are the unstrained crystal's, and the bare levels the strained film's.", "bare_work_function_eV": 4.97}, "fit": "4 cells of CoGa(110) on 5 of Mg(0001), with [001] along [1-100], in 42.7 Å² and 73 atoms; the film is strained by −2.1% and −4.0% in the plane and +2.5% along its normal", "values": {"work_of_separation_J_per_m2": 2.08, "shortest_distance_across_A": 2.56, "contact_potential_eV": 1.13}, "standard_errors": {}, "definitions": {"work_of_separation_J_per_m2": "The energy to part the interface into two relaxed slabs, with the film still strained.", "shortest_distance_across_A": "The shortest distance between an atom of the substrate and one of the film.", "contact_potential_eV": "The film's work function less the substrate's, on the bare faces that join."}, "search": ["the learned potential PET-MAD, with D3's dispersion, relaxed 32 placings, and has a work of separation of 2.23 J/m² for this one", "Mg ends, before relaxing and in one cell of its face, in Mg, Mg at 2.6 Å", "CoGa ends, before relaxing and in one cell of its face, in CoGa, CoGa at 2.0 Å"], "other_endings": [], "bonding": "shortest distance across 2.56 Å (Ga–Mg, the film's atom first); contacts within 1.17 times their covalent radii and 0.7 Å of both atoms' shortest: Ga–Mg 14.0 per nm² at 2.56–3.02 Å, Co–Mg 21.1 per nm² at 2.63–3.08 Å", "structure": {"cell_A": [[0.0, 5.442, 0.0], [-7.854, -2.721, 0.0], [0.0, 0.0, 38.4]], "symbols": "Mg Mg Mg Mg Mg Mg Mg Mg Mg Mg Mg Mg Mg Mg Mg Mg Mg Mg Mg Mg Mg Mg Mg Mg Mg Co Ga Co Ga Co Ga Co Ga Co Ga Co Ga Co Ga Co Ga Co Ga Co Ga Co Ga Co Ga Co Ga Co Ga Co Ga Co Ga Co Ga Co Ga Co Ga Co Ga Co Ga Co Ga Co Ga Co Ga", "substrate_atoms": 25, "positions_from_the_learned_potential_A": [[-4.71, 0.91, 7.63], [-6.28, 1.81, 10.25], [-4.71, 0.91, 12.85], [-6.27, 1.8, 15.45], [-4.51, 0.86, 17.97], [-1.57, 0.91, 7.63], [-3.14, 1.81, 10.25], [-1.57, 0.91, 12.85], [-3.13, 1.82, 15.4], [-1.48, 0.9, 17.92], [-3.14, 3.63, 7.63], [-4.71, -0.91, 10.25], [-3.14, 3.63, 12.85], [-4.73, -0.91, 15.41], [-3.32, 3.58, 17.99], [-6.28, -1.81, 7.63], [-7.85, -0.91, 10.25], [-6.28, -1.81, 12.85], [-0.0, 1.83, 15.37], [-6.43, -1.84, 17.91], [-7.85, 0.91, 7.63], [-1.57, 4.53, 10.25], [0.0, 3.63, 12.85], [-1.58, 4.53, 15.46], [-7.82, 0.88, 18.02], [-1.85, 2.21, 30.42], [-3.82, 0.85, 30.77], [-3.81, 2.21, 28.46], [-1.85, 0.85, 28.5], [-1.85, 2.21, 26.44], [-3.81, 0.85, 26.47], [-3.81, 2.21, 24.41], [-1.85, 0.85, 24.42], [-1.85, 2.22, 22.43], [-3.82, 0.85, 22.34], [-3.81, 2.2, 20.27], [-1.88, 0.84, 20.44], [-5.78, -0.51, 30.42], [-7.74, -1.87, 30.77], [-7.74, -0.51, 28.46], [-5.78, -1.87, 28.5], [-5.77, -0.51, 26.44], [-7.74, -1.87, 26.47], [-7.74, -0.51, 24.41], [-5.78, -1.87, 24.42], [-5.78, -0.51, 22.42], [-7.74, -1.87, 22.35], [-7.75, -0.55, 20.24], [-5.75, -1.88, 20.39], [-1.85, -0.51, 30.42], [-3.82, 3.57, 30.77], [-3.81, -0.51, 28.46], [-1.85, 3.57, 28.5], [-1.85, -0.51, 26.44], [-3.81, 3.57, 26.47], [-3.81, -0.51, 24.41], [-1.85, 3.57, 24.43], [-1.85, -0.53, 22.43], [-3.81, 3.57, 22.33], [-3.82, -0.51, 20.28], [-1.83, 3.57, 20.26], [-5.78, 2.21, 30.42], [-7.74, 0.85, 30.77], [-7.74, 2.21, 28.46], [-5.78, 0.85, 28.5], [-5.77, 2.21, 26.44], [-7.74, 0.85, 26.47], [-7.74, 2.2, 24.41], [-5.78, 0.85, 24.42], [-5.78, 2.2, 22.42], [-7.74, 0.85, 22.3], [-7.75, 2.25, 20.25], [-5.82, 0.85, 20.29]], "relaxed_positions_A": [[-4.71, 0.91, 7.63], [-6.28, 1.81, 10.25], [-4.71, 0.91, 12.85], [-6.28, 1.82, 15.44], [-4.51, 0.87, 17.97], [-1.57, 0.91, 7.63], [-3.14, 1.81, 10.25], [-1.57, 0.91, 12.85], [-3.14, 1.83, 15.38], [-1.48, 0.91, 17.91], [-3.14, 3.63, 7.63], [-4.71, -0.91, 10.25], [-3.14, 3.63, 12.85], [-4.75, -0.9, 15.4], [-3.32, 3.59, 18.0], [-6.28, -1.81, 7.63], [-7.85, -0.91, 10.25], [-6.28, -1.81, 12.85], [-0.02, 1.83, 15.35], [-6.43, -1.82, 17.92], [-7.85, 0.91, 7.63], [-1.57, 4.53, 10.25], [0.0, 3.63, 12.85], [-1.6, 4.54, 15.45], [-7.81, 0.89, 18.03], [-1.86, 2.21, 30.45], [-3.82, 0.85, 30.8], [-3.82, 2.2, 28.5], [-1.86, 0.85, 28.53], [-1.85, 2.2, 26.47], [-3.82, 0.84, 26.5], [-3.82, 2.21, 24.43], [-1.85, 0.84, 24.44], [-1.85, 2.22, 22.43], [-3.82, 0.84, 22.34], [-3.81, 2.2, 20.28], [-1.88, 0.83, 20.44], [-5.79, -0.51, 30.45], [-7.75, -1.87, 30.8], [-7.75, -0.52, 28.5], [-5.78, -1.88, 28.53], [-5.78, -0.52, 26.47], [-7.74, -1.88, 26.5], [-7.74, -0.51, 24.42], [-5.78, -1.88, 24.44], [-5.78, -0.51, 22.43], [-7.74, -1.88, 22.35], [-7.75, -0.56, 20.25], [-5.74, -1.88, 20.4], [-1.86, -0.51, 30.45], [-3.82, 3.57, 30.8], [-3.82, -0.52, 28.5], [-1.86, 3.57, 28.53], [-1.85, -0.52, 26.47], [-3.82, 3.57, 26.5], [-3.82, -0.52, 24.43], [-1.85, 3.56, 24.45], [-1.85, -0.53, 22.44], [-3.81, 3.57, 22.33], [-3.82, -0.51, 20.29], [-1.83, 3.57, 20.27], [-5.79, 2.21, 30.45], [-7.75, 0.85, 30.8], [-7.75, 2.2, 28.5], [-5.78, 0.85, 28.53], [-5.78, 2.2, 26.47], [-7.74, 0.84, 26.5], [-7.74, 2.2, 24.43], [-5.78, 0.84, 24.44], [-5.78, 2.2, 22.43], [-7.74, 0.84, 22.3], [-7.74, 2.25, 20.27], [-5.82, 0.84, 20.3]], "largest_force_eV_per_A": 0.021}, "run_times": ["structure search with the learned potential PET-MAD and D3 (73 atoms): 95 s on 16 vCPUs (AMD EPYC).", "r²SCAN+rVV10 relaxation of a slab in our DFT code, 3 runs (25 to 73 atoms): 26 to 100 s each on 16 vCPUs (AMD EPYC).", "r²SCAN+rVV10 single point of a slab in our DFT code, 3 runs (25 to 73 atoms): 9 to 100 s each on 16 vCPUs (AMD EPYC)."]}